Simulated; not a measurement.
{"formula": "NaCaAsO4", "space_group": "Pnma", "property": "electronic permittivity and Born charges", "method": {"name": "HSE06 perturbation theory, with the ions held, on the structure from r²SCAN", "program": "dft", "known_error": "In our tests of HSE06 on 19 crystals without moments, the electronic permittivity was typically 2% from the measured one, and at worst 35% too low."}, "notes": ["The indices and the reflectance, at normal incidence, hold well below the gap and above the vibrations, and the polarisability is by Clausius and Mossotti's relation. A single permittivity is a mean over directions, and the single index and the reflectance follow from the mean electronic permittivity. The principal indices are listed lowest first, and the birefringence is their spread.", "Tensors have x along a and y in the plane of a and b, and a Born tensor is that of the atom at its site's listed position, with a row for each direction of the field. An element's sites are numbered in the structure's order.", "The structure's stability wasn't tested in HSE06.", "The remaining notes are on the crystal's structure and ground state.", "The gap in r²SCAN is typically 20 to 30% too narrow, by our tests."], "caution": "The crystal's structure or ground state is in some doubt; see the notes after the results.", "values": {"electronic_permittivity": 2.57, "refractive_index": 1.6, "principal_refractive_indices": [1.597, 1.606, 1.612], "birefringence": 0.015, "reflectance_below_the_gap": 0.054, "electronic_polarisability_Å3_per_formula_unit": 8.17, "electronic_permittivity_tensor": [[2.6, 0, 0], [0, 2.55, 0], [0, 0, 2.58]], "born_charges_e": [{"site": "Na", "mean": 1.06, "tensor": [[0.94, -0.2, 0.05], [-0.15, 1.01, -0.08], [-0.03, 0.03, 1.24]]}, {"site": "Ca", "mean": 2.39, "tensor": [[2.64, 0, 0.03], [0, 2.43, 0], [-0.06, 0, 2.1]]}, {"site": "As", "mean": 3.11, "tensor": [[3.12, 0, -0.03], [0, 3.12, 0], [0.1, 0, 3.09]]}, {"site": "O1", "mean": -1.62, "tensor": [[-2.33, 0, -0.13], [0, -1.25, 0], [-0.05, 0, -1.29]]}, {"site": "O2", "mean": -1.59, "tensor": [[-1.37, 0, 0.19], [0, -1.19, 0], [0.25, 0, -2.21]]}, {"site": "O3", "mean": -1.68, "tensor": [[-1.5, 0.29, 0.25], [0.37, -2.06, -0.03], [0.25, -0.02, -1.47]]}]}, "structure": {"cell": {"a": 11.475, "b": 6.64, "c": 5.22}, "sites": [["Na", "4a", 0, 0, 0], ["Ca", "4c", 0.2198, 0.25, 0.4934], ["As", "4c", 0.4028, 0.25, 0.9307], ["O", "4c", 0.0399, 0.25, 0.6868], ["O", "4c", 0.397, 0.25, 0.2522], ["O", "8d", 0.1673, 0.5503, 0.2943]], "relaxed_in": "r²SCAN", "starting_structure": "a measured one from the Crystallography Open Database"}, "ground_state": {"method": "r²SCAN", "program": "dft", "energy_above_hull_meV_per_atom": 0, "magnetic_order": "none"}, "notes_on_the_results": {"notes": ["The remaining notes are on the crystal's structure and ground state.", "Learned potentials relaxed some other structures of this formula and put them higher, and DFT didn't calculate them, so one may still be lower."]}, "run_times": {"this_property": ["HSE06 single point (28 atoms, 8 k-points): 15 s on 16 vCPUs (AMD EPYC).", "HSE06 DFPT permittivity and Born charges with their ground state (28 atoms, 8 k-points, further k-points of its own for the field's response): 79 s on 16 vCPUs (AMD EPYC).", "Together these used 25 vCPU-minutes."]}}